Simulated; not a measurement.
{"material": "amorphous Hf₀.₆Sc₀.₄O₁.₈ on Si", "family": "amorphous insulators on silicon, germanium and other cubic channels", "design": {"channel": "Si", "host": "Hf", "guest": "Sc", "share": 0.4, "nitrogen": 0}, "what": "one cell of amorphous Hf₀.₆Sc₀.₄O₁.₈", "formula": "Hf21Sc14O63", "method": "Quenched from the melt with the learned potential PET-MAD, which also gave the vibrations, and relaxed with its cell in r²SCAN (our DFT code). The gap with vibrations is from one snapshot, so its difference from the gap at rest is noisy. A gap is at Γ. It passes over one filled level for every 20 anions, and up to as many empty ones that are spread over fewer than ten atoms. The optical permittivity is from r²SCAN in VASP.", "check_against_measurements": {"summary": "This method failed its check, against internal photoemission from one group on 12 channels and photoemission from seven groups on silicon. Between channels, a change in the insulator's conduction edge over the channel's valence edge was 0.68 eV off (root mean square), where 0.5 was allowed and predicting no change gives 0.70. A change of insulator was 0.69 eV off for electrons, against 0.64, and 0.87 for holes, against 0.92. Without silica, both were about twice as far off as predicting no change. Against internal photoemission, the conduction edges of insulators other than silica lay 0.5 eV too low on silicon, on average, and 0.5 eV too high on germanium. Barriers for holes were 0.7 eV too high on average, and Al₂O₃'s and HfO₂'s on silicon 0.9 to 2.3 eV too high. Nine of the alloy channels weren't compared, SiGe among them. The channel's gap, which the barrier for electrons subtracts, is unchecked, as are the density, the permittivity and the bonds.", "properties": {}}, "caveats": ["By our own rule, a cell is partly crystallised if its cations' strongest Bragg peak is over half a perfect crystal's. Glassy ones have 0.15 to 0.4 of it, and some lie between.", "The hybrid's gaps of these glasses can miss those of real films by about 2 eV either way. Silica's is 9.9 eV against a measured 8.9 (Afanas'ev and Stesmans, 2000)."], "quench_ps": 14.7, "partly_crystallised": false, "density_g_cm3": 7.236, "optical_permittivity_zz": 4.148, "gap_ev": {"r2scan": 4.448, "hse06": 5.625, "dielectric_dependent_pbe0": 6.305, "dielectric_dependent_pbe0_with_vibrations": 6.138}, "cations": {"Hf": {"anions_around": 6.286, "median_bond_angstrom": 2.098}, "Sc": {"anions_around": 6.0, "median_bond_angstrom": 2.12}}, "largest_force_left_ev_angstrom": 0.036, "structure_from_learned_potential": {"lattice_angstrom": [[10.714, 0.0, 0.0], [0.0, 10.714, 0.0], [0.0, 0.0, 10.714]], "sites_fractional": [["Hf", 0.0729, 0.889, 0.7619], ["O", 0.7218, 0.1785, 0.3725], ["O", 0.8982, 0.8831, 0.1877], ["O", 0.5414, 0.5355, 0.9989], ["Hf", 0.0209, 0.0585, 0.0413], ["Sc", 0.0488, 0.2297, 0.7915], ["Sc", 0.9936, 0.4899, 0.3951], ["Hf", 0.7729, 0.0964, 0.7444], ["O", 0.228, 0.8044, 0.8396], ["O", 0.6706, 0.2259, 0.8443], ["O", 0.5067, 0.2512, 0.3032], ["Hf", 0.3593, 0.931, 0.9171], ["O", 0.9147, 0.189, 0.6587], ["O", 0.6411, 0.6976, 0.4998], ["O", 0.2728, 0.2857, 0.2865], ["Sc", 0.2574, 0.654, 0.3872], ["Hf", 0.7473, 0.8437, 0.5666], ["O", 0.788, 0.7134, 0.7013], ["Hf", 0.3989, 0.4584, 0.9076], ["Sc", 0.4881, 0.6063, 0.602], ["O", 0.3441, 0.3267, 0.0416], ["O", 0.7145, 0.7326, 0.9873], ["O", 0.8875, 0.929, 0.7028], ["O", 0.2188, 0.9892, 0.0233], ["Sc", 0.058, 0.9408, 0.4579], ["Hf", 0.7356, 0.5437, 0.0213], ["O", 0.3821, 0.0043, 0.2416], ["O", 0.6492, 0.9466, 0.4038], ["Sc", 0.668, 0.3743, 0.73], ["Hf", 0.2229, 0.4372, 0.1632], ["Hf", 0.2304, 0.8986, 0.1923], ["O", 0.562, 0.4619, 0.4646], ["O", 0.122, 0.5686, 0.2816], ["O", 0.1281, 0.7565, 0.0912], ["Hf", 0.8451, 0.2628, 0.4968], ["Hf", 0.4075, 0.3695, 0.4151], ["O", 0.4427, 0.7962, 0.0171], ["Hf", 0.7101, 0.5615, 0.3908], ["O", 0.0512, 0.347, 0.2211], ["O", 0.466, 0.7373, 0.7198], ["Hf", 0.1036, 0.2029, 0.3405], ["O", 0.6553, 0.9875, 0.6407], ["O", 0.3947, 0.7355, 0.4837], ["O", 0.3439, 0.7557, 0.2513], ["O", 0.4758, 0.0489, 0.0059], ["Sc", 0.6118, 0.8808, 0.058], ["Sc", 0.1739, 0.457, 0.6572], ["O", 0.7968, 0.4504, 0.5894], ["O", 0.7182, 0.978, 0.9093], ["O", 0.8173, 0.4009, 0.3562], ["O", 0.9429, 0.1117, 0.4], ["O", 0.2589, 0.5394, 0.808], ["Sc", 0.3552, 0.8477, 0.6317], ["O", 0.1801, 0.0939, 0.4777], ["Sc", 0.6762, 0.3201, 0.2407], ["Hf", 0.4258, 0.1743, 0.1429], ["O", 0.0189, 0.4186, 0.7704], ["O", 0.9816, 0.9124, 0.9317], ["O", 0.898, 0.5947, 0.0992], ["O", 0.0367, 0.3258, 0.4746], ["O", 0.7761, 0.4915, 0.8452], ["O", 0.3128, 0.5764, 0.0428], ["O", 0.0926, 0.2213, 0.985], ["O", 0.8922, 0.1509, 0.9015], ["O", 0.3753, 0.0061, 0.7468], ["Hf", 0.7271, 0.1502, 0.0149], ["O", 0.6383, 0.5261, 0.2185], ["Hf", 0.2889, 0.1251, 0.6265], ["Hf", 0.4697, 0.6412, 0.15], ["O", 0.2208, 0.2818, 0.7029], ["Hf", 0.8039, 0.0097, 0.2974], ["O", 0.5021, 0.4544, 0.7466], ["Hf", 0.9783, 0.7199, 0.2113], ["O", 0.8788, 0.8877, 0.4448], ["O", 0.8789, 0.6413, 0.3584], ["O", 0.3711, 0.5158, 0.2727], ["Sc", 0.5742, 0.104, 0.4994], ["O", 0.1541, 0.8529, 0.5938], ["O", 0.1093, 0.0485, 0.2241], ["Sc", 0.4791, 0.869, 0.3576], ["O", 0.5831, 0.7746, 0.2199], ["O", 0.6733, 0.0258, 0.158], ["O", 0.1236, 0.8152, 0.3355], ["O", 0.1029, 0.4806, 0.0199], ["O", 0.4215, 0.2332, 0.5446], ["O", 0.5845, 0.2521, 0.0885], ["O", 0.6876, 0.2231, 0.6063], ["Hf", 0.9049, 0.558, 0.707], ["O", 0.4192, 0.9845, 0.5095], ["O", 0.3057, 0.5015, 0.5194], ["Hf", 0.1526, 0.6458, 0.936], ["O", 0.1331, 0.0612, 0.7508], ["O", 0.0022, 0.6911, 0.8237], ["Sc", 0.9707, 0.3511, 0.0543], ["O", 0.7845, 0.358, 0.0735], ["O", 0.041, 0.5678, 0.5666], ["Sc", 0.8247, 0.8182, 0.8652], ["O", 0.8804, 0.1393, 0.1429]]}, "structure_after_r2scan": {"lattice_angstrom": [[10.841, 0.125, 0.178], [0.125, 10.632, 0.265], [0.178, 0.265, 10.733]], "sites_fractional": [["Hf", 0.0705, 0.8886, 0.7596], ["O", 0.7186, 0.1767, 0.3702], ["O", 0.8972, 0.876, 0.1958], ["O", 0.5417, 0.5437, 0.9881], ["Hf", 0.0258, 0.0575, 0.0379], ["Sc", 0.0437, 0.2227, 0.7757], ["Sc", 0.9675, 0.5055, 0.4288], ["Hf", 0.7729, 0.0936, 0.7441], ["O", 0.2377, 0.8133, 0.8348], ["O", 0.6797, 0.2273, 0.8452], ["O", 0.5036, 0.259, 0.2981], ["Hf", 0.3634, 0.9412, 0.9147], ["O", 0.911, 0.1866, 0.6511], ["O", 0.6424, 0.6943, 0.5121], ["O", 0.2614, 0.3018, 0.3141], ["Sc", 0.2529, 0.6521, 0.3888], ["Hf", 0.7431, 0.8373, 0.5752], ["O", 0.794, 0.7133, 0.7156], ["Hf", 0.4076, 0.4592, 0.9116], ["Sc", 0.485, 0.6014, 0.5984], ["O", 0.3476, 0.3257, 0.0524], ["O", 0.7042, 0.7352, 0.9926], ["O", 0.8884, 0.9284, 0.7129], ["O", 0.2213, 0.9901, 0.0198], ["Sc", 0.0565, 0.9359, 0.4523], ["Hf", 0.7323, 0.541, 0.0218], ["O", 0.3837, 0.0039, 0.2385], ["O", 0.6458, 0.9419, 0.4091], ["Sc", 0.6763, 0.3748, 0.7259], ["Hf", 0.2162, 0.4403, 0.1714], ["Hf", 0.2337, 0.898, 0.1918], ["O", 0.5554, 0.4789, 0.4499], ["O", 0.1077, 0.5582, 0.2946], ["O", 0.1375, 0.7571, 0.0949], ["Hf", 0.8395, 0.2607, 0.4866], ["Hf", 0.4064, 0.3737, 0.4159], ["O", 0.4454, 0.8044, 0.0262], ["Hf", 0.687, 0.5945, 0.3597], ["O", 0.067, 0.3203, 0.1828], ["O", 0.4635, 0.7289, 0.7191], ["Hf", 0.099, 0.2027, 0.3321], ["O", 0.6569, 0.9862, 0.6468], ["O", 0.3848, 0.7359, 0.4875], ["O", 0.349, 0.7568, 0.2549], ["O", 0.4793, 0.0541, 0.9981], ["Sc", 0.6118, 0.8885, 0.0568], ["Sc", 0.1815, 0.4643, 0.6696], ["O", 0.8235, 0.4456, 0.6005], ["O", 0.7232, 0.9779, 0.9173], ["O", 0.7947, 0.4165, 0.3621], ["O", 0.9384, 0.1083, 0.3954], ["O", 0.2658, 0.5377, 0.8138], ["Sc", 0.3487, 0.8422, 0.6401], ["O", 0.1767, 0.086, 0.4695], ["Sc", 0.6787, 0.3251, 0.2413], ["Hf", 0.4412, 0.1744, 0.1412], ["O", 0.0209, 0.4161, 0.7992], ["O", 0.9885, 0.9085, 0.9379], ["O", 0.8903, 0.6108, 0.0875], ["O", 0.0178, 0.3265, 0.4491], ["O", 0.7737, 0.487, 0.8484], ["O", 0.3168, 0.5781, 0.0429], ["O", 0.0953, 0.2153, 0.9616], ["O", 0.8962, 0.1448, 0.8959], ["O", 0.3768, 0.0101, 0.7403], ["Hf", 0.7376, 0.1513, 0.0168], ["O", 0.6287, 0.5155, 0.1973], ["Hf", 0.2842, 0.1212, 0.6113], ["Hf", 0.4664, 0.6384, 0.1465], ["O", 0.2039, 0.2816, 0.6721], ["Hf", 0.803, 0.0048, 0.2999], ["O", 0.5064, 0.4492, 0.746], ["Hf", 0.9801, 0.7113, 0.2046], ["O", 0.8765, 0.8851, 0.4551], ["O", 0.8653, 0.651, 0.3533], ["O", 0.3633, 0.5197, 0.273], ["Sc", 0.5744, 0.1014, 0.5053], ["O", 0.1503, 0.8492, 0.5939], ["O", 0.1086, 0.0429, 0.2231], ["Sc", 0.4749, 0.869, 0.3652], ["O", 0.5891, 0.7425, 0.2502], ["O", 0.666, 0.0234, 0.163], ["O", 0.1265, 0.8074, 0.337], ["O", 0.1052, 0.4984, 0.0267], ["O", 0.4249, 0.231, 0.545], ["O", 0.596, 0.257, 0.0846], ["O", 0.6847, 0.2253, 0.6047], ["Hf", 0.9075, 0.5558, 0.7222], ["O", 0.4174, 0.9835, 0.5092], ["O", 0.3074, 0.5035, 0.5262], ["Hf", 0.1657, 0.6566, 0.937], ["O", 0.1365, 0.0581, 0.7425], ["O", 0.0123, 0.6921, 0.8269], ["Sc", 0.9866, 0.362, 0.0171], ["O", 0.8019, 0.3588, 0.0764], ["O", 0.0455, 0.5692, 0.5806], ["Sc", 0.8337, 0.8149, 0.8797], ["O", 0.8786, 0.1232, 0.1414]]}, "run_times": ["r²SCAN and HSE06 on the channel's crystal in our DFT code (8 atoms): 26 s on 16 vCPUs (Intel Xeon).", "melt, quench and vibrations of the glass with PET-MAD, 6 runs (98 atoms): 1,134 to 1,281 s each on 4 vCPUs (Intel Xeon).", "r²SCAN relaxation of the glass in our DFT code, 6 runs (98 atoms): 154 to 332 s each on 16 vCPUs (AMD EPYC, Intel Xeon).", "levels of the glass in our DFT code, once with HSE06 and twice with dielectric-dependent PBE0, 6 runs (98 atoms): 350 to 711 s each on 16 vCPUs (AMD EPYC, Intel Xeon).", "melt and quench of the insulator on the channel with PET-MAD, 10 runs (216 atoms): 614 to 1,482 s each on 16 vCPUs (AMD EPYC, Intel Xeon).", "r²SCAN relaxation of the stack in our DFT code, 10 runs (216 atoms): 153 to 453 s each on 16 vCPUs (AMD EPYC, Intel Xeon)."]}